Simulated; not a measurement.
{"formula": "CuAlS2", "space_group": "I-42d", "property": "point defect", "of": {"defect": "Gd on Cu's site"}, "method": {"name": "HSE06 supercell at one k-point, with the atoms held where r²SCAN left them after a search in PBEsol, and corrected for its size, with the 4f electrons of Gd held in the core, as many as Gd³⁺ has", "program": "VASP 6.6.1, with our DFT code for the band gap and the permittivities, and pydefect 0.10.1 for the correction", "known_error": "This sort of defect wasn't checked systematically, but donors' levels deeper than 0.1 eV were 0.3 eV from measured ones on average, and anion vacancies' 0.5 eV; any level at which the 4f shell of Gd gains or loses an electron is missing, and so is any charge that needs one."}, "notes": ["Charges from +2 to −4 were calculated, in a supercell of 48 atoms whose images lie 9.9 Å apart. There, at one mean-value k-point, away from Γ, VASP relaxed 24 defect structures with PBEsol, and then, with r²SCAN, the best at each charge that the defect held. A relaxation stops, often at its first step in the second functional, once it is predicted to gain under 4 meV more in the first or 8 meV in the second, and that gain is counted. One that runs out of steps may have up to 50 meV left. The size correction (after Kumagai and Oba) uses a static permittivity of 7.8 to 8.1 by axis.", "Only the nearest neighbours are listed, so longer bonds may be left out.", "The remaining notes are on the crystal's structure and ground state.", "r²SCAN puts Cu's and Ag's filled d levels too high, so such a compound's gap is typically 0.6 to 1.1 eV too narrow, and can close."], "caution": "Some of these results are doubtful; see the notes after them.", "structure": {"cell": {"a": 5.294, "c": 10.478}, "sites": [["Cu", "4a", 0, 0, 0], ["Al", "4b", 0, 0, 0.5], ["S", "8d", 0.2568, 0.25, 0.125]], "relaxed_in": "r²SCAN", "starting_structure": "a measured one from the Crystallography Open Database"}, "values": {"host_band_gap_eV": 3.16, "stable_charges": [2, 1, 0, -1, -2], "transition_levels": [{"charges": "+2/+1", "above_valence_band_eV": 1.81, "below_conduction_band_eV": 1.35}, {"charges": "+1/0", "above_valence_band_eV": 1.88, "below_conduction_band_eV": 1.28}, {"charges": "0/-1", "above_valence_band_eV": 2.82, "below_conduction_band_eV": 0.33}, {"charges": "-1/-2", "above_valence_band_eV": 3.04, "below_conduction_band_eV": 0.11}]}, "ground_state": {"method": "r²SCAN", "program": "our DFT code", "energy_above_hull_meV_per_atom": 0, "magnetic_order": "none"}, "notes_on_the_results": {"notes": ["VASP then ran HSE06 on five of the defect's structures and on the perfect cell, with the atoms held. Those are the states that were stable in r²SCAN or might become so, and the hybrid hasn't tested any other charge. The valence-band top is the perfect cell's highest level, moved by r²SCAN's step from its k-point to the true top, and the gap of 3.2 eV is HSE06's by our DFT code.", "As the Fermi level rises through the gap, the defect's charge goes from +2 to +1, then 0, then −1, then −2. (+2/+1) lies 1.81 eV above the valence-band top and 1.35 eV below the conduction-band bottom. (+1/0) lies 1.88 eV above the valence-band top and 1.28 eV below the conduction-band bottom. (0/−1) lies 2.82 eV above the valence-band top and 0.33 eV below the conduction-band bottom. (−1/−2) lies 3.04 eV above the valence-band top and 0.11 eV below the conduction-band bottom.", "Counting from the valence-band top, the study from r²SCAN's energies, in the same gap, has (+2/0) at 1.82 eV; (0/−1) at 2.84 eV; (−1/−2) at 3.09 eV.", "At a charge of +2, it has 4 S at 2.59 Å, where Cu had 4 S at 2.31 Å. At a charge of +1, with one unpaired electron and 81% of the atoms' spin on one Gd, it has 4 S at 2.55 to 2.76 Å, where Cu had 4 S at 2.31 Å, and lies 0.6 Å off the site. At a charge of 0, it has 4 S at 2.57 to 2.68 Å and 1 Cu at 2.75 Å, where Cu had 4 S at 2.31 Å, and lies 0.3 Å off the site, and one Cu atom has moved 1.3 Å towards the defect's site. At a charge of −1, with one unpaired electron and 54% of the atoms' spin on one Gd, it has 4 S at 2.58 to 2.77 Å and 1 Cu at 2.84 Å, where Cu had 4 S at 2.31 Å, and lies 0.5 Å off the site, and one Cu atom has moved 1.4 Å towards the defect's site. At a charge of −2, it has 4 S at 2.58 to 2.80 Å, 1 Cu at 2.77 Å and 1 Al at 3.10 Å, where Cu had 4 S at 2.31 Å, and lies 0.4 Å off the site, and one Cu atom has moved 1.3 Å towards the defect's site.", "The 4f electrons of Gd are held in the core, so any band edge, level or trapping that they would bring is left out. That near the conduction-band bottom, and at so high a charge, (−1/−2) may not lie in the gap at all, given the error of the correction for the cell's size.", "The charges +1 and −1 are stable by 0.11 eV at most, which is within this method's error, so they may not all be stable. HSE06 often makes so wide a gap too narrow, by a few tenths of an eV or, in the widest, by over 2 eV, so levels may lie further from one edge or both than is given, and one just inside the true gap may be missed."]}, "run_times": {"this_property": ["Our DFT code, r²SCAN single point (8 atoms, 75 k-points): 2 s on 4 vCPUs (AMD EPYC).", "Our DFT code, HSE06 single point with band energies (8 atoms, 75 k-points, bands at 2 k-points): 17 s on 16 vCPUs (AMD EPYC).", "Our DFT code, r²SCAN single point with band energies (8 atoms, 147 k-points, bands at 4 k-points): 3 s on 4 vCPUs (AMD EPYC).", "Our DFT code, r²SCAN DFPT Γ-point phonons, permittivity and Born charges with their ground state (8 atoms, 5×5×5 k-mesh, 6×6×6 k-mesh for the field's response in a reduced basis): 66 s on 16 vCPUs (AMD EPYC).", "pydefect, finite-size charge corrections, 29 runs: 2 s each on 4 vCPUs, summing to 58 s.", "Its runs, timed or not, include those on the perfect crystal, and the semilocal search for the defect's structures."]}}